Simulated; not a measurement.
{"material": "amorphous Fe₇₆B₁₆Ta₈", "nominal_atomic_percent": {"B": 16.0, "Fe": 76.0, "Ta": 8.0}, "how_its_cells_were_made": "The learned potential PET-OMat-S 1.0 cooled 4 melts of about 100 atoms (starting temperature 3400 to 4200 K) at 95 to 120 K/ps, with its pressure corrected to DFT's, to 45% of their starting temperature, and then to 300 K in a few ps. VASP, in r²SCAN at one k-point, with collinear spin from a ferromagnetic start, then relaxed each glass's atoms and volume at 0 K. So fast a quench leaves more disorder than a real glass has, and the composition may really crystallise or unmix.", "cell": "Number 1 of 4. One cell's values scatter about the glass's.", "atoms_in_the_cell": {"B": 16, "Fe": 76, "Ta": 8}, "structure": {"method": "A learned potential's quench, relaxed in r²SCAN by VASP.", "cubic_cell_side_angstrom": 10.424, "positions_angstrom": {"B": [[3.12, 6.41, 6.4], [1.23, 4.87, 1.82], [7.96, 7.73, 10.31], [7.77, 8.47, 6.93], [2.41, 1.4, 5.81], [0.56, 9.41, 1.32], [9.36, 6.58, 10.02], [7.08, 3.19, 6.78], [7.62, 1.1, 0.42], [10.39, 3.48, 5.05], [5.82, 9.19, 2.07], [5.17, 6.54, 9.5], [4.38, 9.06, 4.89], [7.96, 4.22, 10.09], [5.68, 9.77, 7.63], [4.31, 0.28, 8.22]], "Fe": [[3.28, 7.02, 8.59], [3.83, 3.13, 0.77], [8.28, 6.63, 1.49], [0.83, 6.96, 9.22], [2.0, 8.93, 10.15], [3.78, 1.57, 2.43], [7.79, 5.03, 7.17], [3.86, 9.5, 1.49], [7.48, 1.73, 2.37], [9.75, 8.66, 10.36], [3.78, 8.7, 7.0], [7.49, 8.95, 8.86], [6.25, 0.47, 9.34], [9.52, 2.25, 3.46], [7.41, 6.76, 5.68], [7.11, 8.24, 3.45], [9.49, 0.5, 1.53], [6.02, 7.54, 7.71], [4.75, 5.64, 7.27], [7.8, 2.43, 8.68], [7.35, 6.15, 9.29], [5.48, 0.01, 3.61], [6.39, 9.35, 5.68], [9.88, 5.53, 5.9], [6.18, 5.08, 0.59], [8.13, 4.12, 4.65], [8.09, 0.22, 7.07], [0.86, 2.79, 1.54], [5.61, 0.7, 1.16], [8.28, 10.36, 3.84], [1.71, 9.53, 5.75], [4.06, 2.41, 4.64], [4.26, 0.44, 6.04], [0.73, 0.54, 10.05], [1.53, 2.26, 4.08], [6.51, 2.82, 0.34], [2.25, 0.75, 7.82], [2.35, 6.18, 2.86], [2.99, 10.37, 3.96], [5.11, 7.11, 5.34], [2.02, 5.2, 0.04], [2.09, 5.09, 7.8], [0.03, 4.65, 3.36], [5.98, 1.55, 7.21], [8.83, 0.31, 9.47], [0.39, 10.27, 3.49], [9.48, 8.52, 2.57], [6.08, 4.05, 8.5], [0.56, 6.98, 1.34], [1.14, 3.11, 6.77], [4.63, 2.27, 9.18], [5.97, 7.49, 0.91], [1.13, 7.17, 6.72], [1.75, 4.97, 5.19], [3.35, 0.6, 10.17], [8.83, 6.35, 3.71], [4.73, 8.83, 9.46], [5.56, 3.31, 2.76], [3.33, 7.21, 0.65], [1.82, 0.57, 1.74], [9.07, 2.94, 6.54], [5.82, 4.23, 5.58], [4.27, 5.43, 1.78], [7.57, 9.45, 1.06], [10.19, 1.75, 8.22], [2.8, 7.6, 4.83], [0.6, 7.13, 4.15], [9.04, 7.15, 7.85], [10.0, 4.81, 0.66], [4.48, 7.83, 3.07], [4.02, 5.22, 4.42], [1.96, 8.56, 2.6], [4.07, 4.74, 9.5], [2.75, 3.82, 2.83], [9.29, 2.56, 0.16], [8.12, 4.12, 2.02]], "Ta": [[1.84, 2.86, 9.46], [3.73, 3.2, 7.02], [0.2, 9.39, 7.95], [6.86, 1.79, 4.88], [9.39, 8.57, 5.36], [9.93, 4.62, 8.57], [6.35, 5.78, 3.29], [10.35, 0.98, 5.76]]}}, "density": {"method": "The volume that VASP's r²SCAN gave after the learned potential's quench.", "known_error": "Against 31 measured amorphous metals it was 3% high on average, and its root-mean-square error in a change was 9%.", "g_per_cm3": 8.6}}